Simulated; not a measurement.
{"formula": "Ho3ReB7", "space_group": "Cmcm", "property": "vacancy", "of": {"defect": "B vacancy", "site": ["B", "4c", 0, 0.456, 0.25], "charge": 0}, "method": {"name": "r²SCAN supercell, relaxed in a fixed cell", "program": "our DFT code", "known_error": "In 25 pure metals the vacancy's energy was 0.3 eV from the measured one on average and up to 1.1 eV off; no alloy or metallic compound was checked, and of magnetic compounds only two oxides, whose O vacancies were 0.3 and 0.9 eV too high."}, "notes": ["It is in a ferromagnetic supercell of 66 atoms that repeats every 9.3 Å.", "The 4f electrons of Ho are held in the core, so their moments are left out, and their number can't change beside a vacancy.", "In the compound the chemical potential of B is at most its element's, and wherever it is lower, the vacancy costs less by as much.", "An element's sites are numbered in the order in which the structure lists them.", "The values leave out spin–orbit coupling.", "The remaining notes are on the crystal's structure and ground state.", "Ho is calculated as trivalent, with its 4f electrons held in the core, so their moment and levels are left out. Its PAW file is pslibrary's, regenerated with an added f projector that was set by agreement with VASP."], "caution": "Some of these results are doubtful; see the notes after them.", "values": {"formation_energy_with_its_atom_put_in_its_element_eV": 2.13, "the_same_with_no_atom_moved_eV": 3.05, "element_as": "α-rhombohedral B (space group R-3m)", "change_of_net_moment_without_4f_moments_muB": null}, "structure": {"cell": {"a": 3.515, "b": 15.692, "c": 9.309}, "sites": [["Ho", "4c", 0, 0.2421, 0.25], ["Ho", "8f", 0, 0.1051, 0.5597], ["Re", "4c", 0, 0.0531, 0.25], ["B", "4c", 0, 0.456, 0.25], ["B", "8f", 0, 0.2727, 0.5342], ["B", "8f", 0, 0.368, 0.6504], ["B", "8f", 0, 0.4797, 0.5955]], "relaxed_in": "r²SCAN", "starting_structure": "a calculated one from the Materials Project"}, "ground_state": {"method": "r²SCAN", "program": "our DFT code", "energy_above_hull_meV_per_atom": 0, "magnetic_order_without_4f_moments": "ferromagnetic", "kind_of_order_is_decided_in_this_method": false}, "notes_on_the_results": {"notes": ["Of the sites that DFT relaxed, the cheapest is B1.", "Relaxing moves the nearest atoms: 2 B by 0.13 Å outwards.", "It changes the crystal's net moment by −1.23 μB. The supercell loses most of its net moment, so a lone defect's effect on the moment may be very different.", "A learned potential (PET-OMat) gave DFT its first guesses, and found no other low minimum by pushing the atoms around this vacancy. Also relaxed: B2, 0.07 eV higher (its largest move is B's 0.30 Å); B3, 0.62 eV higher (its largest move is B's 0.34 Å); B4, 0.62 eV higher (its largest move is B's 0.32 Å). Part of that comparison is only on the relaxation's coarser k-points.", "The remaining notes are on the crystal's structure and ground state.", "The magnetic order is undecided, since the lowest states are too close to rank with confidence. DFT often gives a metal weak moments, outside its 4f shells, that the real one lacks, so this one's may not be real. In the real crystal, ordered 4f spins can induce such weak moments, and set their order.", "A further run with spin–orbit coupling ended with markedly other moments than the ground state's, which may or may not be the coupling's doing."]}, "run_times": {"this_property": ["The learned potential PET-OMat, relaxations of a supercell with a vacancy (65 atoms, 4 defect positions): 48 s on 16 vCPUs (AMD EPYC).", "Our DFT code, r²SCAN relaxation in a fixed cell, 10 runs (3×3×3 k-mesh, spin-polarised): from 2.3 min (65 atoms, 5 steps) to 6.8 min (65 atoms, 7 steps) on 16 vCPUs (Intel Xeon), summing to 48 min.", "Our DFT code, r²SCAN single point, 9 runs: from 44 s (22 atoms, 81 k-points, spin-polarised) to 25 min (65 atoms, 180 k-points, spin-polarised) on 16 vCPUs (Intel Xeon), summing to 43 min.", "Together these used 24 vCPU-hours.", "Its runs, timed or not, include those on the perfect crystal, but not any shared ones behind its element's energy."]}}